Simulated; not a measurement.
{"formula": "HfTi2Ni4As4", "space_group": "Pm", "property": "orbital make-up of the electronic states", "method": {"name": "r²SCAN, with Löwdin's projections of the states", "program": "our DFT code", "known_error": "In our tests on 61 crystals, our DFT code and VASP agreed within 0.05 eV on a centre and 1 point on a share nine times in ten, but another choice of orbitals often changes a share by 10 to 60% of itself, and typically moves a centre by 0.1 eV, or by 0.3 for an early metal's d and 0.7 for a metal's p."}, "notes": ["Our DFT code projects the states on free atoms' orbitals, made orthogonal by Löwdin's method, and our own script averages over energy, so counts and shares are approximate.", "A shell's centre is the mean energy of the middle 80% of its filled states, over all its element's atoms, and its marks are the means around their 10% and 90% points. Its count includes its share of the bonds, so a formally empty shell has one too.", "Energies are from the Fermi level, and states are counted down to −12 eV, or −17 for Hf 5d, Ti 3d, As 4s and As 4p. A shell may have gaps between its marks, so its centre is a mean and needn't be a level. Weight in a distant band can pull a mark far out, and the centre too.", "Densities of states are of both spins, and are converged to about 5%, except beside narrow peaks and in dips. Those at the Fermi level are averaged over about 0.1 eV, so beside a steep edge they take in its tail.", "The rest of the states lies in shells that aren't named, such as most elements' outer s, or in no orbital, as between the atoms. Most metals' empty p shells aren't projected on, so their neighbours' counts and shares take in part of that weight.", "These states are calculated without spin–orbit coupling, which would split Hf 5d."], "structure": {"cell": {"a": 6.29, "b": 3.713, "c": 7.057, "beta": 90.11}, "sites": [["Hf", "1a", 0, 0, 0], ["Ti", "1a", 0.4915, 0, 0.1408], ["Ti", "1b", 0.5455, 0.5, 0.5109], ["Ni", "1a", 0.4069, 0, 0.7626], ["Ni", "1a", 0.8867, 0, 0.3773], ["Ni", "1b", 0.1713, 0.5, 0.2652], ["Ni", "1b", 0.662, 0.5, 0.882], ["As", "1a", 0.2604, 0, 0.4536], ["As", "1a", 0.782, 0, 0.69], ["As", "1b", 0.288, 0.5, 0.9329], ["As", "1b", 0.7769, 0.5, 0.204]], "relaxed_in": "r²SCAN", "starting_structure": "a calculated one from the Open Quantum Materials Database"}, "values": {"filled_shells": {"Hf 5d": {"electrons_per_atom": 3.3, "centre_eV": -3.37, "lower_mark_eV": null, "upper_mark_eV": -0.7}, "Ti 3d": {"electrons_per_atom": 3.0, "centre_eV": -2.38, "lower_mark_eV": -6.3, "upper_mark_eV": -0.6}, "Ni 3d": {"electrons_per_atom": 8.9, "centre_eV": -2.36, "lower_mark_eV": -4.3, "upper_mark_eV": -1.0}, "As 4s": {"electrons_per_atom": 1.6, "centre_eV": -12.36, "lower_mark_eV": -13.3, "upper_mark_eV": -8.8}, "As 4p": {"electrons_per_atom": 3.9, "centre_eV": -4.57, "lower_mark_eV": -6.7, "upper_mark_eV": -1.6}}, "states_at_the_fermi_level_per_eV_per_atom": 0.23, "mean_states_per_eV_per_atom_in_ranges_from_the_fermi_level": {"−1.5 to 0 eV": 0.67, "−0.3 to 0 eV": 0.19, "0 to 0.3 eV": 0.59, "0 to 1.5 eV": 0.71}, "shares_at_the_fermi_level_percent": {"Ti 3d": 43, "Ni 3d": 32, "As 4p": 11, "Hf 5d": 10, "As 4s": 1, "the rest": 4}, "states_at_the_fermi_level_per_eV_per_atom_of_its_element": {"Hf 5d": 0.24, "Ti 3d": 0.53, "Ni 3d": 0.2, "As 4s": 0.006, "As 4p": 0.066}}, "ground_state": {"method": "r²SCAN", "program": "our DFT code", "energy_above_hull_meV_per_atom": 20, "magnetic_order": "none"}, "repeats": [{"of": "the analysis of the shells", "report": ["Where the record gives no value, any figure that this repeat has for it isn't a value either.", "Our own script projected VASP's r²SCAN states of our DFT code's structure on free atoms' orbitals, made orthogonal by Löwdin's method, so counts and shares are approximate.", "Filled states per atom, of the shells that this analysis covers, with their centre, and in brackets their mean energies around the 10% and the 90% mark: Hf 5d, 3.2 electrons at −3.35 eV (−8.97 to −0.72); Ti 3d, 3.0 electrons at −2.37 eV (−6.20 to −0.55); Ni 3d, 8.9 electrons at −2.35 eV (−4.25 to −1.04); As 4s, 1.6 electrons at −12.37 eV (−13.32 to −9.02); As 4p, 3.9 electrons at −4.58 eV (−6.66 to −1.61).", "Energies are from the Fermi level, and states are counted down to −12 eV, or −17 for Hf 5d, Ti 3d, As 4s and As 4p. A shell may have gaps between its marks, and a little weight in a distant band can pull either one far out."]}, {"of": "the analysis of the Fermi level", "report": ["Where the record gives no value, any figure that this repeat has for it isn't a value either.", "Our own script projected VASP's r²SCAN states of our DFT code's structure on free atoms' orbitals, made orthogonal by Löwdin's method, so counts and shares are approximate.", "States at the Fermi level, per eV and per atom of each element: Hf 5d 0.245, Ti 3d 0.529, Ni 3d 0.199, As 4s 0.006 and As 4p 0.066. So the states there are 10% Hf 5d, 42% Ti 3d, 32% Ni 3d, 1% As 4s, 11% As 4p and 4% in other orbitals.", "All the states, of both spins, per eV and atom: 0.227 at the Fermi level. Below it they average 0.195 over 0.3 eV and 0.674 over 1.5 eV, and above it 0.592 and 0.707.", "Within 1.5 eV of the Fermi level, and averaged over about 0.1 eV, that density is highest (1.13) at −0.60 eV. It is lowest (0.19) at −0.10 eV."]}], "notes_on_the_results": {"notes": ["Part of Hf 5d lies far down, among the s bands, which pull its lower mark down to −9.1 eV, so that isn't given as a value.", "Within 1.5 eV of the Fermi level the density of states, per eV and atom and averaged over about 0.1 eV, is highest (1.13) at −0.60 eV. Within 1.5 eV of the Fermi level it is lowest (0.19) at −0.10 eV.", "The remaining notes are on the crystal's structure and ground state.", "The crystal lies 20 meV per atom above another structure of this formula, one from OQMD in space group Pm too but with its atoms arranged differently."]}, "run_times": {"this_property": ["Our DFT code, r²SCAN single point with density of states (11 atoms, 300 k-points, 1,980-point k-mesh for the density of states): 98 s on 16 vCPUs (AMD EPYC)."]}}